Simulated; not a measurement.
{"formula": "NiPdS4", "space_group": "C2/c", "property": "phonon spectrum", "method": {"name": "harmonic phonons by finite displacements in r²SCAN+rVV10", "program": "The DFT code for the forces and phonopy 4.13 for the interpolation, with our own scripts for the force constants and sums", "known_error": "In our tests on crystals that r²SCAN makes metals without moments, the entropy at 298 K was typically 2% from the measured one and at worst 13% too low (13 crystals), the highest optical frequency at Γ, without any longitudinal shift, typically 4% and at worst 14% (14), and the zone's boundary wasn't tested."}, "notes": ["The force constants are from frozen waves at 6 distinct wavevectors, on a superlattice that is at least 10 Å across. The softest waves were calculated again with more k-points.", "The electrons are smeared by 0.15 eV, which weakens any anomaly that comes from the Fermi surface.", "The sums over the modes are given whether or not the crystal survives to each temperature, and leave out anharmonicity, thermal expansion and the electrons' part.", "The k-points can move a metal's low modes far: in our tests a denser mesh raised one by half in one metal, and made a large imaginary one real in another.", "An instability that the Fermi surface causes between the calculated wavevectors could be missed, as could a weak one to a uniform strain.", "The Debye temperature is that of a Debye spectrum with the same mean frequency, and can lie far from the usual one, which rests on the sound waves.", "A negative frequency is an imaginary one.", "Wavevectors q are in the reciprocal axes of the conventional cell."], "caution": "Some of these results are doubtful; see the notes after them.", "structure": {"cell": {"a": 12.262, "b": 7.269, "c": 5.463, "beta": 115.7}, "sites": [["Ni", "4c", 0.25, 0.25, 0], ["Pd", "4e", 0, 0.2788, 0.25], ["S", "8f", 0.0696, 0.1884, 0.9457], ["S", "8f", 0.197, 0.3299, 0.5705]], "relaxed_in": "r²SCAN+rVV10", "starting_structure": "a calculated one from the Alexandria database"}, "values": {"has_imaginary_modes": false, "highest_frequency_cm-1": 487, "optical_frequencies_at_gamma_cm-1": [49, 73, 93, 95, 112, 126, 139, 160, 177, 181, 182, 193, 197, 222, 236, 246, 246, 274, 285, 287, 316, 343, 347, 369, 371, 388, 398, 409, 412, 421, 429, 477, 486], "frequencies_at_zone_boundary_cm-1": {"q = (1, 0, 0)": [23, 37, 52, 63, 68, 92, 109, 126, 126, 131, 157, 163, 165, 176, 197, 213, 225, 234, 236, 256, 276, 279, 289, 318, 339, 351, 367, 369, 388, 402, 403, 415, 417, 433, 481, 485], "q = (1/2, 1/2, 0)": [42, 56, 65, 71, 84, 84, 104, 106, 118, 131, 153, 166, 184, 189, 193, 196, 219, 220, 245, 246, 282, 282, 304, 307, 345, 345, 370, 372, 389, 392, 410, 413, 425, 429, 481, 482], "q = (1, 0, 1/2)": [50, 50, 76, 76, 110, 110, 131, 131, 144, 144, 160, 160, 184, 184, 198, 198, 223, 223, 243, 243, 277, 277, 290, 290, 345, 345, 367, 367, 385, 385, 422, 422, 430, 430, 484, 484], "q = (1/2, 1/2, 1/2)": [52, 56, 64, 87, 90, 120, 126, 136, 136, 149, 154, 172, 179, 181, 197, 202, 213, 232, 248, 248, 255, 279, 287, 306, 335, 351, 369, 373, 373, 403, 409, 422, 429, 435, 482, 486], "q = (0, 0, 1/2)": [54, 54, 64, 64, 118, 118, 131, 131, 143, 143, 151, 151, 179, 179, 203, 203, 221, 221, 245, 245, 277, 277, 290, 290, 346, 346, 367, 367, 390, 390, 423, 423, 428, 428, 485, 485]}, "dispersion_cm-1": {"(ζ, 0, 0)": {"ζ = 0": [0, 0, 0, 49, 73, 93, 95, 112, 125, 139, 160, 177, 181, 182, 193, 197, 222, 236, 245, 246, 274, 285, 287, 316, 343, 347, 369, 371, 388, 398, 409, 412, 421, 429, 477, 486], "ζ = 1/2*": [19, 54, 63, 71, 83, 89, 103, 105, 118, 132, 152, 165, 183, 185, 191, 204, 217, 220, 241, 249, 281, 282, 304, 307, 343, 347, 371, 371, 390, 391, 409, 413, 425, 429, 481, 483], "ζ = 1": [23, 37, 52, 63, 68, 92, 109, 126, 126, 131, 157, 163, 165, 176, 197, 213, 225, 234, 236, 256, 276, 279, 289, 318, 339, 351, 367, 369, 388, 402, 403, 415, 417, 433, 481, 485]}, "(0, ζ, 0)": {"ζ = 0": [0, 0, 0, 49, 73, 93, 95, 112, 125, 139, 160, 177, 181, 182, 193, 197, 222, 236, 245, 246, 274, 285, 287, 316, 343, 347, 369, 371, 388, 398, 409, 412, 421, 429, 477, 486], "ζ = 1/2*": [-12, 29, 48, 63, 67, 92, 107, 112, 124, 137, 159, 167, 175, 182, 198, 202, 223, 235, 241, 252, 275, 282, 289, 317, 341, 349, 369, 369, 388, 401, 406, 414, 419, 431, 479, 485], "ζ = 1": [23, 37, 52, 63, 68, 92, 109, 126, 126, 131, 157, 163, 165, 176, 197, 213, 225, 234, 236, 256, 276, 279, 289, 318, 339, 351, 367, 369, 388, 402, 403, 415, 417, 433, 481, 485]}, "(0, 0, ζ)": {"ζ = 0": [0, 0, 0, 49, 73, 93, 95, 112, 125, 139, 160, 177, 181, 182, 193, 197, 222, 236, 245, 246, 274, 285, 287, 316, 343, 347, 369, 371, 388, 398, 409, 412, 421, 429, 477, 486], "ζ = 1/4*": [22, 52, 77, 78, 82, 101, 112, 113, 134, 145, 167, 170, 178, 179, 184, 189, 218, 228, 248, 249, 277, 280, 285, 309, 340, 350, 368, 376, 379, 398, 417, 418, 423, 429, 480, 486], "ζ = 1/2": [54, 54, 64, 64, 118, 118, 131, 131, 143, 143, 151, 151, 179, 179, 203, 203, 221, 221, 245, 245, 277, 277, 290, 290, 346, 346, 367, 367, 390, 390, 423, 423, 428, 428, 485, 485]}}, "density_of_states": {"bin_width_cm-1": 25, "percent_of_modes": [0, 3, 7, 6, 6, 7, 7, 9, 5, 5, 3, 7, 2, 5, 6, 5, 8, 4, 0, 6]}, "mean_frequency_cm-1": 249, "mean_frequency_by_element_cm-1": {"Ni": 198, "Pd": 156, "S": 285}, "debye_temperature_of_the_mean_frequency_K": 477, "widest_gap_cm-1": 42, "branch_groups": [{"branches": 24, "range_cm-1": [0, 318], "kinetic_energy_percent": {"S": 56, "Pd": 23, "Ni": 22}}, {"branches": 2, "range_cm-1": [335, 351], "kinetic_energy_percent": {"S": 83}}, {"branches": 8, "range_cm-1": [366, 435], "kinetic_energy_percent": {"S": 88}}, {"branches": 2, "range_cm-1": [477, 487], "kinetic_energy_percent": {"S": 99}}], "zero_point_energy_meV_per_atom": 46.3, "vibrational_free_energy_meV_per_atom": {"50 K": 46, "100 K": 43, "200 K": 29, "298 K": 6, "600 K": -105, "1000 K": -311}, "vibrational_entropy_J_per_K_mol_atoms": {"50 K": 2.7, "100 K": 8.1, "200 K": 18.6, "298 K": 26.7, "600 K": 42.8, "1000 K": 55.3}, "isochoric_heat_capacity_J_per_K_mol_atoms": {"50 K": 4.9, "100 K": 11.2, "200 K": 18.7, "298 K": 21.7, "600 K": 24.0, "1000 K": 24.6}, "isochoric_specific_heat_at_298_K_J_per_g_K": 0.443, "mean_on_site_force_constant_N_per_m": {"Ni": 177, "Pd": 212, "S": 183}, "rms_displacement_along_one_axis_at_298_K_Å": null, "rms_displacement_along_one_axis_at_0_K_Å": null, "rms_displacement_by_axis_at_298_K_Å": null}, "ground_state": {"method": "r²SCAN+rVV10", "program": "dft", "energy_above_hull_meV_per_atom": 138, "magnetic_order": "none"}, "notes_on_the_results": {"notes": ["No mode is imaginary at the wavevectors that were calculated. Between them the interpolation dips to 14i cm⁻¹ in a few modes, which is probably its own error. Calculated directly at q = (0, 2/5, 0), where it gave 14i, the lowest mode is 14 cm⁻¹.", "The zone's boundary is listed only where a wave doubles the cell. The softest mode there has 43% of its kinetic energy on S, 37% on Pd and 20% on Ni.", "The displacements are unsettled and may be far off, and the sums at 50 to 200 K are less sure than the rest, since they rest on the longest waves, which the interpolation makes too soft.", "It's calculated as a metal, without LO–TO splitting, so if the real crystal has a gap, the top of each band of modes may be too low.", "The dispersion's lines are in the reciprocal axes of the conventional cell, and run from Γ up to the wave that doubles the primitive cell. A point with * is interpolated, which is least sure for the lowest branches, and can make a real mode imaginary. Here the interpolation may well make the lowest modes too soft.", "The remaining notes are on the crystal's structure and ground state.", "The crystal's relaxation moved far from the starting structure.", "The ground state's bands, in r²SCAN+rVV10, touch or overlap only slightly, and that functional can close a real gap."]}, "run_times": {"this_property": ["r²SCAN+rVV10 single point, 114 runs: from 9 s (12 atoms, 256 k-points) to 3.9 min (60 atoms, 60 k-points) on 16 vCPUs, summing to 2.0 h.", "phonopy, phonon spectrum and thermal properties from given force constants (12 atoms): 2 s on 4 vCPUs (AMD EPYC).", "phonopy, phonon density of states from given force constants (12 atoms): 3 s on 4 vCPUs (AMD EPYC).", "phonopy, phonon dispersion from given force constants (12 atoms): 2 s on 4 vCPUs (AMD EPYC).", "Together these used 32 vCPU-hours."]}}